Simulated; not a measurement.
{"formula": "Sc2Mo3O12", "space_group": "Pbcn", "property": "point defect", "of": {"defect": "interstitial Sc"}, "method": {"name": "HSE06 supercell at one k-point, with the atoms held where r²SCAN left them after a search in PBEsol, and corrected for its size", "program": "VASP 6.6.1, with our DFT code for the band gap and the permittivities, and pydefect 0.10.1 for the correction", "known_error": "This sort of defect wasn't checked systematically, but donors' levels deeper than 0.1 eV were 0.3 eV from measured ones on average, and anion vacancies' 0.5 eV."}, "notes": ["Charges from +3 to −1 were calculated, in a supercell of 68 atoms whose images lie 9.6 Å apart. There, at one mean-value k-point, away from Γ, VASP relaxed 17 defect structures with PBEsol, and then, with r²SCAN, the best at each charge that the defect held. A relaxation stops, often at its first step in the second functional, once it is predicted to gain under 4 meV more in the first or 8 meV in the second, and that gain is counted. One that runs out of steps may have up to 50 meV left. The size correction (after Kumagai and Oba) uses a static permittivity of 8.4 to 9.1 by axis.", "VASP then ran HSE06 on five of the defect's structures and on the perfect cell, with the atoms held. Those are the states that were stable in r²SCAN or might become so, with any other spin that lay lowest in PBEsol but that neither of the two could hold, and the hybrid hasn't tested any other charge. The valence-band top is the perfect cell's highest level, moved by r²SCAN's step from its k-point to the true top, and the gap of 5.1 eV is HSE06's by our DFT code.", "Where Sc has a partly filled d or f shell, its levels are less sure, since its structures and spins come from semilocal functionals, and a hybrid too can misplace such a shell.", "Each charge's spin was chosen at a k-point that splits degenerate levels, and in PBEsol unless another came close there, so a higher one may be the true one. Only its likeliest places were calculated, so a lower one may have been missed. Only the nearest neighbours are listed, so longer bonds may be left out.", "In such a compound of Mo, HSE06's gap may be too wide as well as too narrow, and the levels' depths err with it.", "The remaining notes are on the crystal's structure and ground state.", "In a wide-gap oxide of Ti, V, Nb, Ta, Mo or W, the gap in r²SCAN is typically 0 to 15% below the measured edge of absorption, by our tests."], "caution": "Some of these results are doubtful; see the notes after them.", "structure": {"cell": {"a": 13.296, "b": 9.591, "c": 9.686}, "sites": [["Sc", "8d", 0.119, 0.2492, 0.0349], ["Mo", "4c", 0, 0.9753, 0.25], ["Mo", "8d", 0.1447, 0.3968, 0.3804], ["O", "8d", 0.0275, 0.3231, 0.4225], ["O", "8d", 0.0592, 0.13, 0.8749], ["O", "8d", 0.0909, 0.0824, 0.1706], ["O", "8d", 0.1402, 0.4216, 0.9074], ["O", "8d", 0.1709, 0.3638, 0.2049], ["O", "8d", 0.2386, 0.3226, 0.4859]], "relaxed_in": "r²SCAN", "starting_structure": "a calculated one from the Materials Project"}, "values": {"host_band_gap_eV": 5.14, "stable_charges": null, "transition_levels": [{"charges": "+3/+2", "above_valence_band_eV": 3.26, "below_conduction_band_eV": 1.88}, {"charges": "+2/0", "above_valence_band_eV": null, "below_conduction_band_eV": null}, {"charges": "0/-1", "above_valence_band_eV": null, "below_conduction_band_eV": null}]}, "ground_state": {"method": "r²SCAN", "program": "our DFT code", "energy_above_hull_meV_per_atom": 0, "magnetic_order": "none"}, "notes_on_the_results": {"notes": ["The study in r²SCAN has these doubts. At a charge of −1, but for the move of the conduction-band bottom to HSE06's, electrons are bound hardly more deeply than in the perfect crystal, if at all, and may lie on the host. So that charge isn't counted. Whether a charge more negative than 0 is stable isn't known, since that turns on an energy that this method can't give. The hybrid ran only on its structures, so a level beside a charge of −1 isn't settled here either.", "At a charge of +1 it was run only without spin, between two states that have spin. So a lower state there may have been missed, and the level that skips it isn't settled.", "As the Fermi level rises through the gap, the defect's charge seems to go from +3 to +2, then 0, then −1. (+3/+2) lies 3.26 eV above the valence-band top and 1.88 eV below the conduction-band bottom. (+2/0) isn't settled, and came out 4.42 eV above the valence-band top and 0.73 eV below the conduction-band bottom. It takes more than one electron at once (negative U), and there the charge +1 lies 0.16 eV higher. (0/−1) isn't settled, and came out 5.11 eV above the valence-band top and 0.03 eV below the conduction-band bottom.", "Counting from the valence-band top, the study from r²SCAN's energies, in the same gap, has (+3/+2) at 3.38 eV; (+2/+1) at 4.36 eV; (+1/0) at 4.58 eV; (0/−1) at 4.91 eV. Not all of that study's levels are settled.", "At a charge of +3, it has 6 O at 2.05 to 2.31 Å, and one O atom has moved 0.9 Å towards it. At a charge of +2, with one unpaired electron and 83% of the atoms' spin on one Mo, it has 6 O at 2.04 to 2.28 Å, and one O atom has moved 0.8 Å towards it. At a charge of 0, with three unpaired electrons and 84% of the atoms' spin on three Mo, it has 6 O at 2.11 to 2.21 Å, and one O atom has moved 0.9 Å towards it. At a charge of −1, with two unpaired electrons and 82% of the atoms' spin on two Mo, it has 6 O at 2.06 to 2.22 Å, and one O atom has moved 1.1 Å towards it.", "At a charge of +1, HSE06 leaves a force of 1.3 eV/Å, net of any in the perfect cell, on an atom of a localised state that misses being stable by 0.16 eV, so that state might gain up to some tenths of an eV by relaxing."]}, "run_times": {"this_property": ["Our DFT code, r²SCAN single point (68 atoms, 8 k-points): 30 s on 4 vCPUs (Intel Xeon 6975P-C).", "Our DFT code, HSE06 single point with band energies (68 atoms, 4 k-points, bands at 4 k-points): 8.2 min on 32 vCPUs (AMD EPYC).", "Our DFT code, r²SCAN single point with band energies (68 atoms, 3×3×3 k-mesh, bands at 4 k-points): 43 s on 4 vCPUs (AMD EPYC 9R45).", "Our DFT code, r²SCAN DFPT Γ-point phonons, permittivity and Born charges with their ground state (68 atoms, 8 k-points, further k-points of its own for the field's response): 12 s on one H100 GPU.", "pydefect, finite-size charge corrections, 23 runs: 2 to 3 s each on 4 vCPUs (AMD EPYC), summing to 53 s.", "Its runs, timed or not, include those on the perfect crystal, and the semilocal search for the defect's structures."]}}